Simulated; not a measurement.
{"formula": "Ba0.743Ca0.257F2", "space_group": "Fm-3m", "property": "random alloy", "of": {"alloy": "Ba1-xCaxF2", "x": 0.257}, "method": {"name": "r²SCAN on a special quasirandom cell of 105 atoms, at 0 K and without the entropy of mixing; the gap is HSE06's without spin–orbit coupling, self-consistent on one k-point, plus what a dense mesh adds in the end members, and with degenerate band edges averaged", "program": "The DFT code, and icet 4.0 for the arrangement"}, "notes": ["The distances are means over each shared site's 8 nearest atoms.", "The formation energy is relative to fcc Ca, bcc Ba and F₂ molecules.", "Coordinates of k are in the reciprocal axes of the conventional cell."], "caution": "Some of these results are doubtful; see the notes after them.", "structure": {"cell": {"a": 6.017}, "sites": [[{"Ba": 0.743, "Ca": 0.257}, "4a", 0, 0, 0], ["F", "8c", 0.25, 0.25, 0.25]], "relaxed_in": "r²SCAN", "starting_structure": "one between the relaxed BaF2 and CaF2, both begun in the structure of BaF2, which is a measured one from the Crystallography Open Database"}, "values": {"band_gap_eV": 8.39, "band_gap_with_spin_orbit_eV": 8.38, "gap_type": null, "bowing_at_this_x_eV": null, "end_members_gaps_in_this_structure_eV": {"BaF2": 8.77, "CaF2": 9.45}, "mixing_energy_meV_per_atom": 38.5, "interaction_parameter_eV_per_shared_site": 0.605, "formation_energy_eV_per_atom": -4.161, "density_g_per_cm3": 4.58, "volume_Å3_per_atom": 18.15, "volume_above_vegards_law_percent": 0.8, "mean_nearest_neighbour_distances_Å": {"Ba–F": 2.66, "Ca–F": 2.46}}, "ground_state": {"method": "r²SCAN", "program": "dft", "energy_above_hull_meV_per_atom": 39}, "notes_on_the_results": {"notes": ["The valence top has only 5% of its weight near k = (0.46, 0.46, 0), unlike an end member's, so the gap counts as neither direct nor indirect. It may be narrower in a larger cell.", "The bowing has no value, since a band edge is unlike the end members'. Taken as they stand, the gaps would give 3.20 eV.", "That figure is of the gap from near k = (0.46, 0.46, 0) to Γ, which is 8.77 eV in BaF2 and 9.67 in CaF2.", "The structure is the supercell's average, in BaF2's symmetry, and the atoms lie up to 0.50 Å from its sites. A learned potential took the relaxation's first steps, and DFT finished it."], "on_the_method": {"known_error": "In our tests on 19 halides to which it gave over 6 eV, HSE06 was 2 eV narrower than the measured gap on average."}}, "run_times": {"this_property": ["r²SCAN single point, 2 runs (3 atoms): 4 s (6×6×6 k-mesh, spin-polarised) and 5 s (9×9×9 k-mesh) on 4 vCPUs (Intel Xeon).", "r²SCAN relaxation (3 atoms, 6×6×6 k-mesh, 3 steps): 4 s on 4 vCPUs (Intel Xeon).", "r²SCAN single point with band energies, 2 runs (3 atoms, 6×6×6 k-mesh): 5 s (bands at 46 k-points) and 5 s (bands at 11 k-points) on 4 vCPUs (Intel Xeon).", "The learned potential PET-MAD, first guess at the structure, which DFT may not use (3 atoms): 13 s on 4 vCPUs (AMD EPYC).", "r²SCAN single point, 4 runs (3 atoms): from 5 s (6×6×6 k-mesh, spin-polarised) to 8 s (280 k-points) on 4 vCPUs (AMD EPYC), summing to 24 s.", "r²SCAN relaxation (3 atoms, 6×6×6 k-mesh, 5 steps): 7 s on 4 vCPUs (AMD EPYC).", "r²SCAN relaxation (105 atoms, 2×2×2 k-mesh, 5 steps): 80 s on 16 vCPUs (AMD EPYC).", "r²SCAN single point with band energies, 4 runs (3 atoms): from 4 s (6×6×6 k-mesh, bands at 12 k-points) to 6 s (35 k-points, bands at 3 k-points) on 4 vCPUs (AMD EPYC), summing to 20 s.", "r²SCAN single point with band energies (105 atoms, 1 k-point, bands at 16 k-points): 1.8 min on 16 vCPUs (AMD EPYC).", "The learned potential PET-MAD, relaxations of the shaken end members, with the choice of their supercell (105 atoms): 47 s on 4 vCPUs (AMD EPYC).", "HSE06 single point with band energies, 4 runs (3 atoms, bands at 3 k-points): from 6 s (5×5×5 k-mesh) to 8 s (35 k-points) on 16 vCPUs (AMD EPYC), summing to 26 s.", "icet and the learned potential PET-MAD, search for a special quasirandom structure, and its relaxation to start DFT from (105 atoms): 1.9 min on 4 vCPUs (AMD EPYC).", "r²SCAN+SOC single point with band energies, 2 runs (3 atoms, 35 k-points, bands at 3 k-points): 6 to 7 s each on 4 vCPUs (AMD EPYC).", "HSE06 single point with unfolded bands (105 atoms, 1 k-point, bands at 3 k-points): 56 min on 16 vCPUs (AMD EPYC).", "Together these used 16 vCPU-hours.", "Its runs, timed or not, include those on its pure end members."]}}